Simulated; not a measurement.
{"formula": "Sb2Se2S", "space_group": "R3m", "property": "Seebeck coefficient against doping and temperature", "of": {"carriers": "electrons"}, "method": {"name": "Boltzmann equation at a constant relaxation time, on HSE06's bands with spin–orbit coupling, as our own script fitted them to its levels and r²SCAN's", "program": "The DFT code and BoltzTraP2 26.3.1", "known_error": "In our tests on 16 doped crystals with gaps under 1 eV in r²SCAN, it missed 66 measured coefficients by 20 μV/K in the median, and nine in ten by under 70. Our checks add no k-points between the lines that a note describes, so a value can occasionally be off by several times what they show, above all where many bands cross near an edge, as in a supercell."}, "notes": ["The undoped values hang on the gap, and the coefficient above all on the assumption that electrons and holes have the same relaxation time. At 300 K they hold only for a perfect crystal, since a real one's defects can outnumber so few carriers.", "Each mass is that of one parabolic band with as many electrons and the same conductivity or Seebeck coefficient. Those are of the electrons alone, and count the undoped crystal's own among them.", "The values without an axis are for grains of all orientations side by side.", "While one sign of carrier conducts, the coefficient depends on how the relaxation time changes with energy, and not on its length. The second set of values has scattering in proportion to the density of states, which in doped crystals missed measurements by more, nearly always falling short, and sometimes had the wrong sign.", "Doping only moves the Fermi level in the static crystal's bands, which is crude at 10²¹ per cm³. Phonon drag and polarons are left out, and whether the crystal can be so doped or so heated isn't calculated.", "The remaining notes are on the crystal's structure and ground state.", "Without spin–orbit coupling, a narrow gap in r²SCAN+rVV10 of a compound of Sb, Te, Hg or Tl can be too wide as well as too narrow.", "With spin–orbit coupling a gap in r²SCAN+rVV10 is usually too narrow, so it needn't be nearer the real one than the gap without."], "caution": "The crystal's structure or ground state is in some doubt; see the notes after the results.", "values": {"net_doping_per_cm3": [1e+18, 1e+19, 1e+20, 1e+21], "seebeck_coefficient_microvolt_per_K": {"300 K": [-327, -148, -53, null], "600 K": [-421, -242, -101, null], "900 K": [-159, -295, -155, null]}, "seebeck_coefficient_with_scattering_by_density_of_states_microvolt_per_K": {"300 K": [-274, -93, -15, null], "600 K": [-353, -166, -36, null], "900 K": [-302, -217, -65, null]}, "seebeck_coefficient_by_axis_microvolt_per_K": {"a": {"300 K": [-332, -151, -55, null], "600 K": [-428, -246, -102, null], "900 K": [-214, -300, -152, null]}, "c": {"300 K": [-291, -116, -4, null], "600 K": [-344, -191, -75, null], "900 K": [253, -221, -211, null]}}, "conductivity_over_relaxation_time_1e18_per_ohm_m_s": {"300 K": [0.11, 1.1, 8.4, null], "600 K": [0.1, 0.99, 7.9, null], "900 K": [0.25, 0.89, 7.3, null]}, "conductivity_over_relaxation_time_by_axis_1e18_per_ohm_m_s": {"a": {"300 K": [0.15, 1.5, 12, null], "600 K": [0.14, 1.4, 11, null], "900 K": [0.34, 1.3, 10, null]}, "c": {"300 K": [0.035, 0.29, 0.91, null], "600 K": [0.024, 0.2, 0.88, null], "900 K": [0.089, 0.16, 1.0, null]}}, "undoped_seebeck_coefficient_microvolt_per_K": {"300 K": -291, "600 K": -94, "900 K": -38}, "undoped_seebeck_coefficient_with_scattering_by_density_of_states_microvolt_per_K": {"300 K": -688, "600 K": -410, "900 K": -294}, "undoped_seebeck_coefficient_by_axis_microvolt_per_K": {"a": {"300 K": -430, "600 K": -180, "900 K": -108}, "c": {"300 K": null, "600 K": 376, "900 K": 372}}, "undoped_conductivity_over_relaxation_time_1e18_per_ohm_m_s": {"300 K": 2.5e-05, "600 K": 0.018, "900 K": 0.23}, "undoped_conductivity_over_relaxation_time_by_axis_1e18_per_ohm_m_s": {"a": {"300 K": 3e-05, "600 K": 0.022, "900 K": 0.29}, "c": {"300 K": 1.4e-05, "600 K": 0.0082, "900 K": 0.1}}, "undoped_carriers_of_each_sign_per_cm3": {"300 K": 140000000000000.0, "600 K": 1.1e+17, "900 K": 1.6e+18}, "fermi_level_above_the_conduction_band_bottom_eV": {"300 K": [-0.03, 0.05, 0.22, null], "600 K": [-0.13, 0.0, 0.2, null], "900 K": [-0.19, -0.06, 0.17, null]}, "conductivity_mass_in_electron_masses": {"300 K": [0.25, 0.25, 0.33, null], "600 K": [0.28, 0.28, 0.36, null], "900 K": [0.32, 0.33, 0.39, null]}, "seebeck_mass_in_electron_masses": {"300 K": [0.27, 0.28, 0.39, null], "600 K": [0.31, 0.32, 0.39, null], "900 K": [0.37, 0.38, 0.46, null]}, "highest_power_factor_over_relaxation_time_1e10_W_per_m_K2_s": {"300 K": 4.6, "600 K": 24, "900 K": 51}, "doping_at_that_power_factor_per_cm3": {"300 K": 6e+20, "600 K": 7e+20, "900 K": 8e+20}, "seebeck_coefficient_at_that_power_factor_microvolt_per_K": {"300 K": -39, "600 K": -83, "900 K": -111}, "with_a_coefficient_of_at_least_100_microvolt_per_K": {"highest_power_factor_over_relaxation_time_1e10_W_per_m_K2_s": {"300 K": 2.6, "600 K": 8.2}, "doping_at_that_power_factor_per_cm3": {"300 K": 2e+19, "600 K": 7e+19}, "seebeck_coefficient_at_that_power_factor_microvolt_per_K": {"300 K": -102, "600 K": -118}}, "gap_of_these_bands_eV": 0.55}, "structure": {"cell": {"a": 3.983, "c": 28.615}, "sites": [["Sb", "3a", 0, 0, 0], ["Sb", "3a", 0, 0, 0.2004], ["Se", "3a", 0, 0, 0.388], ["Se", "3a", 0, 0, 0.5997], ["S", "3a", 0, 0, 0.8189]], "relaxed_in": "r²SCAN+rVV10", "starting_structure": "a calculated one from the Alexandria database"}, "ground_state": {"method": "r²SCAN+rVV10", "program": "dft", "energy_above_hull_meV_per_atom": 47, "magnetic_order": "none"}, "notes_on_the_results": {"notes": ["The bands are r²SCAN's, corrected by a fit to HSE06's own levels at 48 k-points. Near the edges the fit misses a point that is left out of it by about 1 meV, on average.", "The bands have a gap of 0.55 eV, against a gap of 0.40 eV in r²SCAN with spin–orbit coupling.", "Within 0.3 eV of their bottom, the conduction bands have minima at Γ (one valley).", "The sums count the calculated bands' states within 1.2 eV of the band edges, with BoltzTraP2's limit on the Fermi function's argument (fd._FD_XMAX) set to 60. For the second set, our script finds the mean squared velocity at each energy in bins of 0.005 meV, on up to eight randomly shifted k-meshes.", "BoltzTraP2 interpolated the bands from 1,559 k-points that symmetry leaves distinct, and misses further points near the edges by about 1 meV. The crystal's lattice planes lie up to 9.5 Å apart, so each k-point near a band edge was put on a line of 16 across the zone, at right angles to those planes. As a check, the sums were repeated with lines of half as many, and with a Fourier series that is smoother from one line to the next, each time with other random shifts. That changes the given tables of Seebeck coefficients and conductivities by 4% or less, with a coefficient's size taken as at least 86 μV/K and at most 500. Any that it changes by over 5%, or doesn't give, is null, as is an axis's coefficient wherever its conductivity is. So is any mass or power factor that rests on one, or itself changes by over 10%, or whose best doping isn't settled.", "The undoped crystal's own electrons and holes change the coefficient by 10 μV/K or more up to 10¹⁸ per cm³ at 600 K and up to 10¹⁹ at 900 K, and the second set's often at heavier doping and lower temperature too. Those values hang on the gap, and on giving electrons and holes the same relaxation time.", "A Seebeck coefficient is also null where the Fermi level would lie over 0.5 eV beyond the gap, which wasn't calculated.", "The highest power factor is sought among the dopings of 10¹⁷ to 10²¹ per cm³ that give the coefficient the carriers' own sign, and leave the Fermi level within 0.5 eV of the gap. At 300, 600 and 900 K it is still rising at one of those limits. At 300 and 600 K its coefficient is under 100 μV/K in size, so the carriers' own conduction of heat would leave a poor thermoelectric.", "The remaining notes are on the crystal's structure and ground state.", "Another structure of this formula, one from OQMD in space group R-3m, lies 23 meV per atom below the crystal."]}, "run_times": {"this_property": ["r²SCAN single point, 2 runs (5 atoms): 6 s (100 k-points) and 9 s (392 k-points) on 4 vCPUs (AMD EPYC).", "r²SCAN single point with band energies, 2 runs (5 atoms, 242 k-points): 9 s (bands at 14 k-points) and 16 s (bands at 104 k-points) on 4 vCPUs (AMD EPYC).", "r²SCAN+SOC single point with band energies, 3 runs (5 atoms, 169 k-points): from 10 s (bands at 48 k-points) to 19 s (bands at 131 k-points) on 16 vCPUs (AMD EPYC), summing to 48 s.", "r²SCAN+SOC single point with band energies, 3 runs (5 atoms, 169 k-points): from 14 s (bands at 9 k-points) to 17 s (bands at 8 k-points) on 4 vCPUs (AMD EPYC), summing to 46 s.", "Gaussian-process model of a hybrid's correction to the bands, 3 runs: 1 to 2 s each on 4 vCPUs (Intel Xeon), summing to 4 s.", "HSE06+SOC single point with band energies, 2 runs (5 atoms, 49 k-points, light settings): 1.7 min (bands at 18 k-points) and 1.9 min (bands at 22 k-points) on 16 vCPUs (AMD EPYC).", "r²SCAN+SOC single point with band energies, 7 runs (5 atoms, 169 k-points): from 56 s to 91 s (both of those: bands at 186 k-points) on 16 vCPUs (Intel Xeon), summing to 9.2 min.", "BoltzTraP2, band interpolation and Boltzmann transport, 3 runs (5 atoms, 8 bands): from 55 s to 1.9 min (both of those: 1,559 irreducible k-points) on 4 vCPUs (AMD EPYC), summing to 3.8 min.", "BoltzTraP2, band interpolation and search for valleys (5 atoms, 8 bands, 260 irreducible k-points): 20 s on 4 vCPUs (AMD EPYC).", "Together these used 4.0 vCPU-hours."]}}